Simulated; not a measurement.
{"formula": "GdNpRu2", "space_group": "P4/mmm", "property": "relaxed structure and formation energy", "method": {"name": "r²SCAN", "program": "dft", "known_error": "On compounds of Pa to Cm in our tests, with or without rVV10, it missed over 50 measured formation enthalpies by 0.07 to 0.08 eV per atom and 147 volumes by 2.2% on average."}, "notes": ["A learned potential took the relaxation's first steps, and DFT finished it. No distortion of lower symmetry was looked for, except any that an order of spins or orbitals brings, so the crystal may be unstable against one.", "The values with spin–orbit coupling rest on a further run, with no atom moved and the spins started along c. All the others leave it out. With Pa to Cm we haven't tested the coupling's effect on the formation energy against measurement, and it can differ much between functionals and between programs.", "The hull is built from a list of measured and predicted phases of these elements, in the same method. Most of those were relaxed by a learned potential and then loosely by DFT, which in a few left the potential's cell as it was.", "In our tests the cohesive energies of 22 transition metals missed by 0.4 eV per atom on average, and a compound carries its elements' errors in proportion.", "In our tests the cohesive energies of Th to Cm missed by up to 1 eV per atom.", "The states at the Fermi level are averaged over about 0.1 eV.", "A partly filled 5f shell has several states in r²SCAN, and a calculation can end in one that is up to 0.1 eV per atom above the lowest, with another gap and another ranking of the magnetic orders. In our tests, r²SCAN's volumes for metals with moments on uranium, plutonium or americium ran from 6% too small to 15% too large.", "The moments on neptunium are the spins alone, without the orbital moment, which opposes the spin and is usually as large or larger. The real moments on neptunium, and their order, may be quite different, and in many such metals they vanish.", "Neptunium has no stable isotope, so this crystal is radioactive.", "DFT can miss strong correlation in the 5f bands of neptunium, so the real states at the Fermi level may be quite different.", "r²SCAN can give a metal moments that are too large, or that the real one lacks, and can choose the wrong order."], "caution": "Some of these results are doubtful; see the notes after them.", "structure": {"cell": {"a": 3.367, "c": 6.959}, "sites": [["Gd", "1a", 0, 0, 0], ["Np", "1b", 0, 0, 0.5], ["Ru", "2h", 0.5, 0.5, 0.2777]], "relaxed_in": "r²SCAN", "before_relaxation": {"source": "a calculated one from the Open Quantum Materials Database", "space_group": "P4/mmm", "cell": {"a": 3.336, "c": 7.107}, "sites": [["Gd", "1a", 0, 0, 0], ["Np", "1b", 0, 0, 0.5], ["Ru", "2h", 0.5, 0.5, 0.2838]]}}, "values": {"formation_energy_eV_per_atom": -0.314, "energy_above_hull_meV_per_atom": 73, "cohesive_energy_eV_per_atom": 5.56, "band_gap_eV": 0.0, "states_at_fermi_level_per_eV_per_atom": 0.85, "unenhanced_sommerfeld_coefficient_mJ_per_K2_per_mol_of_atoms": 2.0, "density_g_per_cm3": 12.55, "volume_Å3_per_atom": 19.73, "magnetic_order": "ferrimagnetic", "kind_of_order_is_decided_in_this_method": true, "net_moment_μB_per_formula_unit": 9.82, "formation_energy_with_spin_orbit_eV_per_atom": -0.347, "band_gap_with_spin_orbit_eV": 0.0, "states_at_fermi_level_with_spin_orbit_per_eV_per_atom": 0.82, "dimensions_of_bonding": 3, "is_polar": false, "nearest_neighbours_Å": {"Np–Ru": 2.84, "Gd–Ru": 3.07}, "neighbours": {"Gd": "8 Ru at 3.07 Å, 4 Gd at 3.37 Å and 2 Np at 3.48 Å", "Np": "8 Ru at 2.84 Å, 4 Np at 3.37 Å and 2 Gd at 3.48 Å", "Ru": "4 Np at 2.84 Å, 4 Gd at 3.07 Å and 5 Ru (1 at 3.09 and 4 at 3.37 Å)"}, "lowest_mixture_of_other_formulas": [{"formula": "Gd2NpRu3", "space_group": "P6_3/mmc", "share_of_atoms": 0.75, "formation_energy_eV_per_atom": -0.412, "structure_is_by_analogy": true}, {"formula": "NpRu", "space_group": "Pm-3m", "share_of_atoms": 0.25, "formation_energy_eV_per_atom": -0.31, "structure_is_by_analogy": true}], "energy_above_that_mixture_meV_per_atom": 73}, "notes_on_the_results": {"notes": ["The formation energy is relative to ferromagnetic hcp Gd, α-Np and hcp Ru.", "Learned potentials relaxed some other structures of this formula and put them higher, and DFT didn't calculate them, so one may still be lower. The nearest is in space group Fm-3m, and is estimated to lie about 35 meV per atom higher.", "The relaxed crystal is itself among the listed phases, one from OQMD."]}, "run_times": {"relaxation_and_ground_state": ["The learned potential PET-OMat, first guess at the structure, which DFT may not use (4 atoms): 13 s on 4 vCPUs (AMD EPYC).", "r²SCAN single point, 15 runs (spin-polarised): from 23 s (8 atoms, 192 k-points, light settings) to 1.8 min (8 atoms, 256 k-points, light settings) on 4 vCPUs (Intel Xeon), summing to 13 min.", "r²SCAN single point (16 atoms, 144 k-points, spin-polarised, light settings): 96 s on 16 vCPUs (Intel Xeon).", "r²SCAN relaxation (4 atoms, 486 k-points, spin-polarised, 8 steps): 2.7 min on 4 vCPUs (Intel Xeon).", "r²SCAN relaxation, 3 runs (spin-polarised): from 61 s (8 atoms, 256 k-points, 5 steps) to 2.9 min (4 atoms, 2,700 k-points, 6 steps) on 16 vCPUs (Intel Xeon), summing to 6.4 min.", "r²SCAN single point with band energies (4 atoms, 2,700 k-points, bands at 256 k-points, spin-polarised): 85 s on 16 vCPUs (Intel Xeon).", "r²SCAN single point with density of states (4 atoms, 1,728 k-points, spin-polarised): 2.1 min on 4 vCPUs (Intel Xeon).", "r²SCAN+SOC single point with density of states (4 atoms, 1,728 k-points): 7.2 min on 16 vCPUs (Intel Xeon).", "Together these used 5.6 vCPU-hours."]}}